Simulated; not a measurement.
{"property": "capture of carriers at a defect's level", "host": "polar orthorhombic HfO₂", "formula": "HfO2", "space_group": "Pca2_1", "defect": "Sr on a site of Hf", "symbol": "Sr_Hf", "level": "(+1/0)", "series": ["Capture at the levels of Sr_Hf in polar orthorhombic HfO₂", "Capture at the (+1/0) level of Sr_Hf in polar orthorhombic HfO₂, alone and with a neighbouring defect", "Capture at the (+1/0) level of defects on a site of Hf in polar orthorhombic HfO₂", "Capture at the (+1/0) level of Sr on a cation's site, in several hosts"], "method": "Every value is calculated by DFT, and not measured, in our plane-wave PAW DFT code. Each is under its method's name: the screened hybrid HSE06; DD-r²SCAN, which is r²SCAN with a share of 1/ε∞ = 0.212 of unscreened exact exchange; the middle-range hybrid HISS; or plain r²SCAN, whose gap is too narrow. The cell has 144 sites, on r²SCAN's lattice, with one mean-value k-point and smooth cutoffs centred on 510 eV (HSE06 and HISS) and 540 eV (DD-r²SCAN and r²SCAN). Each charge's start came from a search of many sites, shapes and spins in r²SCAN and HSE06, on an earlier build. HSE06 relaxed those starts. To find two states that a downhill path joins, one charge's structure is then given the other charge and relaxed. Each method relaxed both states at those spins, and followed each along the line through the minima, with closed shells kept unpolarised. Lower electronic states were searched for at both minima's structures, and not at the other points. The points take a looser SCF tolerance than the default, which moved a test's energy by under 0.2 meV. Where the carrier leaves its orbital on the defect, the difference of the two curves is extended as a straight line. Levels have Kumagai and Oba's correction (Phys. Rev. B 89, 195205), and count from that method's own band edges. The ions beyond the cell are added, as a second vibration that a point charge displaces, to the relaxation energies, Huang–Rhys factors, light, barriers and cross-sections. Cross-sections follow Alkauskas, Yan and Van de Walle (Phys. Rev. B 90, 075202), on each method's anharmonic curves. All take HSE06's electron–phonon coupling with the bands within 26 meV of the edge, uncorrected for the cell's charge, and a point charge's Sommerfeld factor at HSE06's harmonic mean mass. That analysis is by our own code. There is no spin–orbit coupling, dispersion term, vibrational entropy or narrowing of the gap by vibrations.", "lab_check": {"result": "This kind missed most of the marks that were set before it was compared with measurements. Only its levels passed. The figures are HSE06's, mostly for Si, Ge and GaN, and no gate oxide or silicon nitride was checked.", "levels": "Passed in HSE06 and DD-r²SCAN, and missed in the other two. 55 of 57 were found, and missed by 0.13 eV on average (10% of the gap), and by up to 0.67. DD-r²SCAN's missed by 0.13, HISS's by 0.18 and r²SCAN's by 0.28. Differences within a host missed by 0.14 eV, which is 90% of their mean size, though those over 0.2 eV had the right sign in 93% of pairs. The only three in oxides (Ga₂O₃ and ZnO) were all about 0.4 eV too shallow (34 to 71% of their depth). HSE06's gaps of GaN and AlN are 8% too narrow, and the other hybrids' 5 to 16% too wide. Oxides' gaps may be further off.", "relaxation_energies": "Missed. 20 were too large by 0.17 eV on average (53% of the measured mean), as an offset and not a factor, and the other hybrids' were larger still. In GaN about 0.07 eV of that comes from how the measured ones are defined. Changes within a host were good to 28%, and those over 0.1 eV had the right sign in 96% of pairs. Ten phonon energies were 37% too low, largely as they leave out the ions beyond the cell.", "light": "Missed. All 16 energies were too low, by 0.45 eV on average (17%; DD-r²SCAN's missed by 12% and HISS's by 11%) and by up to 1.3 in ZnO, though changes over 0.2 eV within a host all had the right sign. Ten widths in GaN were within 11% on average, but their order was unreliable.", "cross_sections": "Missed badly. 30 of 44 got a value. The 16 that release under three times their relaxation energy were off by a median factor of 10, and by up to 10⁵. The other 14 were off by a median factor of about 6,000, and by up to 10¹⁰ or more, nearly all too low, as were all 7 at attractive centres.", "barriers": "Missed. The cross-sections' own had a value for only 11, which missed by 0.02 eV on average, or as much as their size. Of the 16 classical barriers on the curves, 8 were under 0.1 eV, and the rest were 0.12 to 2.3 eV. So a high barrier or a small cross-section here doesn't show that the real capture is slow."}, "known_error": "A random sample, of 69 levels of 25 defects, was repeated in HSE06 in a cell about twice as large, at one k-point. In gaps over 2 eV the levels moved by 0.3% of the gap on average, the relaxation energies by 1.5% of their mean and the barriers by 5% of theirs. In narrower gaps those were 1.3%, 7% and 27%, the last mostly in a few cases. Cross-sections typically moved under twofold, but at worst by over 10⁵ (in Ge). By the later, fuller set of those repeats, about one in nine distances between the minima, and one in seven Huang–Rhys factors, moved by 10% or more. Searching 26 crossings in all coordinates changed their barriers by about 20% of their mean, and lowered 5 by over 0.1 eV. In a small cell, VASP's HSE06 repeated 172 sums of the two relaxation energies to 0.3% of their mean in the wider gaps, and to 0.5% in the narrower. In one more it ended in another electronic state, and was 55% higher. A barrier that rests on an extended curve is rough. Searching 61 defects again, with three times the random moves, found a lower state at 7 of their 183 stable charges (4%).", "definitions": "Q is the mass-weighted distance along the straight line from the higher charge's minimum (x = 0) to the lower's (x = 1). A charge's relaxation energy is its energy at the other's structure above its own minimum. Its phonon energy is from the cell's curvature along Q about that minimum, and its Huang–Rhys factor counts the phonons in its relaxation. A barrier on the curves is the least classical energy at which the two states meet, with the carrier at its band's edge. Tunnelling or a crossing off the line can make a real activation energy far lower, and a repulsive centre's field adds to it. Marcus's is (released − λ)²/4λ, for the mean relaxation energy λ, where the two are within twofold. A capture is inverted if it releases more than the final charge's relaxation energy. Light's energies are vertical ones, between the level and that band's edge. They're given where they lie in the gap and both charges keep the carrier on the defect, and don't show that it glows. A width is at half height, for a Gaussian. It takes one vibration along the line for all those in the cell, and so is narrower than they would give wherever soft and stiff ones both take part. A cross-section is for direct capture by many phonons alone, into one final structure, and is the coefficient over √(3kT/m), with the density-of-states mass. It leaves out capture through excited or hydrogen-like states, other vibrations, Auger capture and light, so a real one can be far larger. The carrier is taken to be in its band, though many oxides trap holes by themselves. A host's atom between the sites, with an empty site beside it, has sometimes just swung aside by about 1 Å, with its bonds whole. A small v is a vacancy.", "notes_with_values_in_HSE06_unless_they_name_another_method": ["Some of these results are doubtful; see the notes after them."], "band_gap_eV": {"HSE06": 6.09, "DD-r²SCAN": 6.88, "HISS": 6.97, "r²SCAN": 4.94}, "level_above_valence_band_eV": {"HSE06": 0.72, "DD-r²SCAN": 1.13, "HISS": 1.21, "r²SCAN": 0.08}, "distance_between_the_minima_u½Å": {"HSE06": 3.24, "DD-r²SCAN": 3.32, "HISS": 3.37, "r²SCAN": 2.97}, "longest_move_of_an_atom_Å": {"HSE06": 0.26, "DD-r²SCAN": 0.22, "HISS": 0.2, "r²SCAN": 0.25}, "part_of_each_relaxation_energy_from_ions_beyond_the_cell_eV": 0.29, "states": [{"charge": 1, "net_spin_μB": 1, "structure_in_HSE06": "One Sr lies on a 7-fold site of Hf, with 8 O at 2.33 to 2.79 Å. Of the host's other atoms, these have drawn together: Hf–O from 3.25 to 2.29 Å and O–O from 2.52 to 1.45 Å.", "relaxation_is_a_rough_one_from_an_extended_curve_in": "HSE06, DD-r²SCAN and r²SCAN", "relaxation_energy_eV": {"HSE06": 1.14, "DD-r²SCAN": 1.26, "HISS": 1.38, "r²SCAN": 0.8}, "phonon_energy_meV": {"HSE06": 28, "DD-r²SCAN": 28, "HISS": 29, "r²SCAN": 24}, "Huang_Rhys_factor": {"HSE06": 33.0, "DD-r²SCAN": 38.0, "HISS": 41.0, "r²SCAN": 24.0}}, {"charge": 0, "net_spin_μB": 0, "structure_in_HSE06": "One Sr lies on a 7-fold site of Hf, with 8 O at 2.33 to 2.87 Å. Of the host's other atoms, these have drawn together: Hf–O from 3.25 to 2.34 Å and O–O from 2.52 to 1.45 Å.", "relaxation_energy_eV": {"HSE06": 1.46, "DD-r²SCAN": 1.45, "HISS": 1.51, "r²SCAN": 1.2}, "phonon_energy_meV": {"HSE06": 30, "DD-r²SCAN": 30, "HISS": 30, "r²SCAN": 29}, "Huang_Rhys_factor": {"HSE06": 43.0, "DD-r²SCAN": 43.0, "HISS": 44.0, "r²SCAN": 35.0}}], "electron_capture": {"reaction": "Sr_Hf(+1) + e⁻ → Sr_Hf(0)", "centre": "attractive", "energy_released_eV": {"HSE06": 5.37, "DD-r²SCAN": 5.75, "HISS": 5.76, "r²SCAN": 4.85}, "barrier_rests_on_an_extended_curve_in": "r²SCAN", "barrier_on_the_curves_eV": {"DD-r²SCAN": "over 2.5", "HISS": "over 2.5"}, "Marcus's_barrier_eV": {"HSE06": "over 2.5", "DD-r²SCAN": "over 2.5", "HISS": "over 2.5", "r²SCAN": "over 2.5"}, "emitted_light_eV": {"HSE06": 3.91, "DD-r²SCAN": 4.29, "HISS": 4.25, "r²SCAN": 3.65}, "its_width_at_0_K_eV": {"HSE06": 0.6, "DD-r²SCAN": 0.57, "HISS": 0.58, "r²SCAN": 0.57}, "doubts_on_the_cross_section": "In HSE06 the capture releases over three times its relaxation energy, where one vibration gives far too little, and other routes usually take over. An attractive centre often captures much faster through its hydrogen-like states.", "direct_multiphonon_cross_section_at_300_K_cm²": {"HSE06": "under 1e-24", "DD-r²SCAN": "under 1e-24", "HISS": "under 1e-24", "r²SCAN": "under 1e-24"}, "in_HSE06": {"coupling_eV_per_u½Å": 0.012, "coupling_taken_at": "Sr_Hf(+1)", "Sommerfeld_factor_at_300_K": 10.0}}, "hole_capture": {"reaction": "Sr_Hf(0) + h⁺ → Sr_Hf(+1)", "centre": "neutral", "energy_released_eV": {"HSE06": 0.72, "DD-r²SCAN": 1.13, "HISS": 1.21, "r²SCAN": 0.08}, "barrier_rests_on_an_extended_curve_in": "HSE06, DD-r²SCAN and r²SCAN", "barrier_on_the_curves_eV": {"HSE06": 0.05, "DD-r²SCAN": 0.0, "HISS": 0.01}, "Marcus's_barrier_eV": {"HSE06": 0.06, "DD-r²SCAN": 0.01, "HISS": 0.01, "r²SCAN": 0.21}, "absorbed_light_that_frees_the_carrier_eV": {"HSE06": 2.18, "DD-r²SCAN": 2.58, "HISS": 2.72, "r²SCAN": 1.29}, "doubts_on_the_cross_section": "A value over 1.2e-14 cm² passes what s-wave scattering allows at 300 K, so it only shows that the capture is very fast.", "direct_multiphonon_cross_section_at_300_K_cm²": {"HSE06": 5.7e-15, "DD-r²SCAN": 2.6e-14, "HISS": 2.5e-14, "r²SCAN": 2.9e-17}, "its_range_among_the_hybrids_in_decades": 0.7, "in_HSE06": {"coupling_eV_per_u½Å": 0.028, "coupling_taken_at": "Sr_Hf(+1)", "Sommerfeld_factor_at_300_K": 1.0, "coefficient_at_300_K_cm³_per_s": 3.6e-08, "cross_section_cm²": {"150 K": 5.7e-15, "450 K": 5.7e-15}, "its_activation_energy_near_300_K_eV": 0.0}}, "agreement_between_methods": {"the_level_lies": {"in the gap's lower half": "HSE06, DD-r²SCAN, HISS and r²SCAN"}, "the_lower_barrier_on_the_curves_is": {"the hole's": "HSE06, DD-r²SCAN, HISS and r²SCAN"}, "the_electron's_capture_is": {"inverted": "HSE06, DD-r²SCAN, HISS and r²SCAN"}, "the_hole's_capture_is": {"not inverted": "HSE06, DD-r²SCAN, HISS and r²SCAN"}, "range_of_λ_among_the_hybrids_as_percent_of_its_mean": 10}, "atoms_in_HSE06": {"orbital_that_takes_the_carrier": "By Löwdin's projections at x = 0.5 and one k-point, which can make like atoms differ, it has 53% on O4 (mostly p) and 25% on O9 (mostly p), and 6% on the half of the atoms that is furthest from the defect.", "bonds_and_near_distances_that_change_most_Å_from_+1_to_0": ["O4–O9 2.31 → 2.67", "O9–Hf3 2.270 → 2.123", "Hf2–O4 2.090 → 1.966", "O4–Hf1 2.108 → 2.020", "O12–Hf2 2.124 → 2.205", "O8–Sr1 2.794 → 2.872", "O10–Hf1 2.198 → 2.274"], "columns": "atom | place at x = 0, in Å from the defect's middle | move to x = 1, in Å | moments at x = 0 and 1, in μB | Bader charges likewise", "nearest_atoms": ["Sr1 | 0.00 0.00 0.00 | -0.01 -0.01 0.04 | 0.01 0.00 | 1.62 1.61", "O1 | 1.34 1.31 1.39 | 0.02 0.00 0.00 | 0.00 0.00 | -1.38 -1.38", "O2 | -1.98 -0.94 -0.85 | -0.02 0.01 0.04 | 0.00 0.00 | -1.37 -1.38", "O3 | 1.52 1.32 -1.33 | 0.00 -0.01 0.01 | 0.00 0.00 | -1.39 -1.39", "O4 | -0.96 -1.00 2.03 | 0.18 0.14 0.13 | 0.62 0.00 | -0.96 -1.36", "O5 | -1.33 1.67 -1.30 | 0.00 -0.01 0.00 | 0.00 0.00 | -1.39 -1.39", "O6 | -1.41 1.59 1.38 | -0.01 0.02 -0.01 | 0.00 0.00 | -1.38 -1.38", "O7 | 1.05 -2.33 -0.79 | -0.01 0.03 0.00 | 0.00 0.00 | -0.75 -0.75", "O8 | 1.68 -1.33 1.79 | 0.11 -0.03 0.04 | 0.03 0.00 | -1.39 -1.39", "Hf1 | -2.49 0.32 2.63 | 0.05 -0.11 -0.03 | -0.01 0.00 | 2.77 2.77", "Hf2 | 0.21 -2.63 2.63 | -0.04 0.12 0.01 | 0.01 0.00 | 2.77 2.76", "O9 | -3.22 -1.44 1.84 | -0.14 -0.03 -0.01 | 0.27 0.00 | -1.23 -1.39", "O10 | -4.02 1.19 1.31 | -0.01 0.00 -0.02 | 0.00 0.00 | -1.39 -1.40", "O11 | 1.91 3.64 1.83 | 0.00 0.00 0.00 | 0.00 0.00 | -1.38 -1.38", "O12 | 1.42 -3.87 3.86 | 0.00 0.01 0.00 | 0.00 0.00 | -1.40 -1.40", "Hf3 | -5.08 -2.50 2.58 | 0.01 0.02 -0.02 | 0.01 0.00 | 2.78 2.78", "O13 | -5.91 -0.79 1.86 | -0.06 0.00 -0.01 | 0.01 0.00 | -1.38 -1.38"]}, "curves_in_HSE06": {"columns": "x | Q in u½Å | the cell's energy in eV above its own minimum, of Sr_Hf(+1) | of Sr_Hf(0). Brackets mark a point that the curve leaves out, as one charge's electrons are changing their state there or before it, and a dash one that wasn't obtained.", "points": ["-1.49 | -4.82 | 2.620 | 7.716", "-1.12 | -3.62 | 1.415 | 5.524", "-0.75 | -2.43 | 0.614 | 3.708", "-0.38 | -1.24 | 0.155 | 2.277", "0.00 | 0.00 | 0.000 | 1.168", "0.25 | 0.81 | 0.060 | 0.649", "0.50 | 1.62 | 0.231 | 0.285", "0.75 | 2.43 | 0.488 | 0.070", "1.00 | 3.24 | (0.751) | 0.000", "1.35 | 4.38 | (0.894) | 0.136", "1.74 | 5.64 | – | 0.594", "2.14 | 6.94 | – | 1.396", "2.57 | 8.32 | – | 2.599"]}, "host_crystal": {"primitive_cell_Å": ["0.0000 5.0301 0.0000", "0.0000 0.0000 5.0588", "5.2461 0.0000 0.0000"], "supercell_matrix": [[-2, 1, -1], [1, -2, -1], [-1, -2, 1]], "nearest_image_Å": 12.4, "means_over_directions_in_r²SCAN": {"optical_permittivity": 4.71, "static_permittivity": 21.6, "mean_longitudinal_optical_phonon_meV": 81}, "masses_of_one_band_and_valley_in_HSE06": {"electron": {"density_of_states": 1.9, "harmonic_mean": 1.8}, "hole": {"density_of_states": 3.5, "harmonic_mean": 1.9}}}, "notes_on_the_results": {"notes_with_values_in_HSE06_unless_they_name_another_method": ["The search for starts, in HSE06 or r²SCAN, met a state well under its own lowest Sr_Hf(+1), at this charge or another, in which the host had rearranged further or another defect had formed. That state wasn't taken as a start."]}, "run_times": ["HSE06 relaxation and search for lower electronic states in our DFT code, 3 runs (144 atoms): 28 to 37 s each on one H100.", "HSE06 in our DFT code: both charges' relaxations, the points of both curves, and the searches for lower electronic states (144 atoms): 269 s on one H100.", "HSE06 relaxation of the perfect supercell, and band edges in the primitive cell, in our DFT code (144 atoms): 20 s on one H200.", "HSE06 electron–phonon couplings with the band edges in our DFT code (144 atoms): 189 s on one H100.", "DD-r²SCAN in our DFT code: both charges' relaxations, the points of both curves, and the searches for lower electronic states (144 atoms): 292 s on one H100.", "DD-r²SCAN relaxation of the perfect supercell, and band edges in the primitive cell, in our DFT code (144 atoms): 23 s on one H200.", "HISS in our DFT code: both charges' relaxations, the points of both curves, and the searches for lower electronic states (144 atoms): 298 s on one H100.", "HISS relaxation of the perfect supercell, and band edges in the primitive cell, in our DFT code (144 atoms): 46 s on one H200.", "r²SCAN in our DFT code: both charges' relaxations, the points of both curves, and the searches for lower electronic states (144 atoms): 1,318 s on 32 vCPUs (AMD EPYC 9755).", "r²SCAN relaxation of the perfect supercell, and band edges in the primitive cell, in our DFT code (144 atoms): 34 s on 32 vCPUs (AMD EPYC)."]}